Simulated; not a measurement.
{"material": "amorphous AlLuO₃ on Si", "family": "amorphous insulators on silicon, germanium and other cubic channels", "design": {"channel": "Si", "host": "Al", "guest": "Lu", "share": 0.5, "nitrogen": 0}, "what": "one periodic stack of amorphous AlLuO₃ and Si(001), with two interfaces", "formula": "Al24Lu24O88Si88", "method": "A stack is periodic, with two abrupt interfaces on Si(001), and has no native oxide, interlayer, hydrogen or fixed charge. The insulator has just enough extra anions to take the electrons of the faces' cut bonds. The insulator was melted and quenched between the faces by the learned potential PET-MAD, with every mass set to 25 u, under restraints that keep the channel whole, its back bonds free of anions, the anions apart and the film unpolarised. Then r²SCAN relaxed it for up to about eight steps at one k-point, with the channel's inner planes held, and lined up the two sides by the potentials at their atoms. The insulator's edges are medians over 6 cells of the glass alone, which PET-MAD quenched and r²SCAN relaxed. They are from PBE0 with 1/ε∞ of exact exchange, in one snapshot of PET-MAD's zero-point and 300 K vibrations. The channel's edges are HSE06's at r²SCAN's lattice, with the valence edge raised as spin–orbit coupling raises r²SCAN's. The code is our DFT code, but for the channel's lattice and spin–orbit shift and the glass's ε∞, which are VASP's.", "check_against_measurements": {"summary": "This method failed its check, against internal photoemission from one group on 12 channels and photoemission from seven groups on silicon. Between channels, a change in the insulator's conduction edge over the channel's valence edge was 0.68 eV off (root mean square), where 0.5 was allowed and predicting no change gives 0.70. A change of insulator was 0.69 eV off for electrons, against 0.64, and 0.87 for holes, against 0.92. Without silica, both were about twice as far off as predicting no change. Against internal photoemission, the conduction edges of insulators other than silica lay 0.5 eV too low on silicon, on average, and 0.5 eV too high on germanium. Barriers for holes were 0.7 eV too high on average, and Al₂O₃'s and HfO₂'s on silicon 0.9 to 2.3 eV too high. Nine of the alloy channels weren't compared, SiGe among them. The channel's gap, which the barrier for electrons subtracts, is unchecked, as are the density, the permittivity and the bonds.", "properties": {}}, "caveats": ["The potential feels no long-range field, and it sets where the ions near the interface end up, and so the interface's dipole. Melting eight pairs again in r²SCAN moved their mean barriers by up to 0.7 eV, and the standard errors leave that out.", "A stack has a gap if r²SCAN gives it over 0.3 eV at its one k-point. The others are averaged in, and the mean is unsound if they are the majority.", "By our own rule, a cell is partly crystallised if its cations' strongest Bragg peak is over half a perfect crystal's. Glassy ones have 0.15 to 0.4 of it, and some lie between.", "The hybrid's gaps of these glasses can miss those of real films by about 2 eV either way. Silica's is 9.9 eV against a measured 8.9 (Afanas'ev and Stesmans, 2000)."], "against_photoemission": "This very pair wasn't compared. In the check's Al₂O₃ on Si, the insulator's conduction edge over the channel's valence edge is 1.37 eV below the median of 4 series of measurements (whose values span 0.6 eV), and the barrier for holes is 1.87 eV above the median of 6 series of measurements (whose values span 1.0 eV). In the check's Al₂Hf₂O₇ on Si, the insulator's conduction edge over the channel's valence edge is 0.76 eV below one group's measured value, and the barrier for holes is 1.77 eV above one group's measured value. In the check's AlLaO₃ on Si, the insulator's conduction edge over the channel's valence edge is within 0.1 eV of one group's measured value, and the barrier for holes is 0.36 eV above what follows from that group's gap of the insulator. In the check's LaLuO₃ on Si, the insulator's conduction edge over the channel's valence edge is 0.12 eV below one group's measured value, and the barrier for holes is 0.21 eV above what follows from that group's gap of the insulator. In the check's Lu₂O₃ on Si, the insulator's conduction edge over the channel's valence edge is 0.32 eV below one group's measured value, and the barrier for holes is 0.57 eV above what follows from that group's gap of the insulator. This design may miss by another amount.", "this_stack": {"electron_barrier_ev": 2.082, "hole_barrier_ev": 3.198, "r2scan_gap_at_one_k_point_ev": 1.2}, "mean_of_all_stacks": {"electron_barrier_ev": 1.73, "hole_barrier_ev": 3.55, "percent_with_a_gap": 90.0}, "partly_crystallised": false, "strongest_bragg_peak_of_the_cations": 0.303, "mean_atom_of_the_channel_faces": {"bonds_to_insulator_anions": 2.062, "bonds_to_insulator_cations": 0.062, "bonds_along_the_face": 0.0, "share_with_under_four_bonds": 0.0}, "largest_force_left_ev_angstrom": 0.133, "quench_ps": 14.7, "structure_from_learned_potential": {"lattice_angstrom": [[10.88, 0.0, 0.0], [0.0, 10.88, 0.0], [0.0, 0.0, 29.908]], "sites_fractional": [["Si", 0.9917, 0.9778, 0.4569], ["Si", 0.2755, 0.2481, 0.4608], ["Si", 0.9686, 0.485, 0.4497], ["Si", 0.2938, 0.7668, 0.4552], ["Si", 0.4961, 0.9792, 0.455], ["Si", 0.7774, 0.2544, 0.4567], ["Si", 0.4795, 0.4624, 0.4605], ["Si", 0.7742, 0.7805, 0.452], ["Si", 0.1287, 0.3681, 0.4144], ["Si", 0.3837, 0.1224, 0.4109], ["Si", 0.136, 0.8698, 0.4128], ["Si", 0.3868, 0.6151, 0.4112], ["Si", 0.6244, 0.3625, 0.4137], ["Si", 0.8837, 0.1181, 0.4099], ["Si", 0.6296, 0.8771, 0.4068], ["Si", 0.8645, 0.6253, 0.4061], ["Si", 0.0038, 0.2502, 0.3651], ["Si", 0.2514, 0.0008, 0.3654], ["Si", 0.0037, 0.75, 0.365], ["Si", 0.2494, 0.4982, 0.3662], ["Si", 0.5023, 0.2474, 0.3642], ["Si", 0.7526, 0.0036, 0.363], ["Si", 0.5032, 0.7463, 0.364], ["Si", 0.7406, 0.4947, 0.3643], ["Si", 0.125, 0.125, 0.3183], ["Si", 0.375, 0.375, 0.3183], ["Si", 0.125, 0.625, 0.3183], ["Si", 0.375, 0.875, 0.3183], ["Si", 0.625, 0.125, 0.3183], ["Si", 0.875, 0.375, 0.3183], ["Si", 0.625, 0.625, 0.3183], ["Si", 0.875, 0.875, 0.3183], ["Si", 0.0, 0.0, 0.2728], ["Si", 0.25, 0.25, 0.2728], ["Si", 0.0, 0.5, 0.2728], ["Si", 0.25, 0.75, 0.2728], ["Si", 0.5, 0.0, 0.2728], ["Si", 0.75, 0.25, 0.2728], ["Si", 0.5, 0.5, 0.2728], ["Si", 0.75, 0.75, 0.2728], ["Si", 0.125, 0.375, 0.2274], ["Si", 0.375, 0.125, 0.2274], ["Si", 0.125, 0.875, 0.2274], ["Si", 0.375, 0.625, 0.2274], ["Si", 0.625, 0.375, 0.2274], ["Si", 0.875, 0.125, 0.2274], ["Si", 0.625, 0.875, 0.2274], ["Si", 0.875, 0.625, 0.2274], ["Si", 0.0, 0.25, 0.1819], ["Si", 0.25, 0.0, 0.1819], ["Si", 0.0, 0.75, 0.1819], ["Si", 0.25, 0.5, 0.1819], ["Si", 0.5, 0.25, 0.1819], ["Si", 0.75, 0.0, 0.1819], ["Si", 0.5, 0.75, 0.1819], ["Si", 0.75, 0.5, 0.1819], ["Si", 0.125, 0.125, 0.1364], ["Si", 0.375, 0.375, 0.1364], ["Si", 0.125, 0.625, 0.1364], ["Si", 0.375, 0.875, 0.1364], ["Si", 0.625, 0.125, 0.1364], ["Si", 0.875, 0.375, 0.1364], ["Si", 0.625, 0.625, 0.1364], ["Si", 0.875, 0.875, 0.1364], ["Si", 0.9967, 0.9987, 0.0892], ["Si", 0.2447, 0.2535, 0.0893], ["Si", 0.997, 0.4998, 0.0889], ["Si", 0.2466, 0.7588, 0.0911], ["Si", 0.4904, 0.0032, 0.0913], ["Si", 0.7459, 0.2561, 0.0894], ["Si", 0.4906, 0.5068, 0.0915], ["Si", 0.745, 0.7566, 0.0902], ["Si", 0.1173, 0.3746, 0.0398], ["Si", 0.3507, 0.1099, 0.0453], ["Si", 0.1318, 0.8833, 0.0419], ["Si", 0.3682, 0.636, 0.0453], ["Si", 0.6081, 0.3818, 0.0453], ["Si", 0.8613, 0.1186, 0.044], ["Si", 0.6103, 0.8767, 0.0451], ["Si", 0.8668, 0.6283, 0.0449], ["Si", 0.0086, 0.213, 0.9986], ["Si", 0.2229, 0.0083, 0.9784], ["Si", 0.0046, 0.7497, 0.0015], ["Si", 0.2128, 0.5457, 0.0017], ["Si", 0.4812, 0.2371, 0.0072], ["Si", 0.6927, 0.032, 0.9998], ["Si", 0.5087, 0.7377, 0.9955], ["Si", 0.7175, 0.5239, 0.0001], ["O", 0.3238, 0.5097, 0.575], ["O", 0.2481, 0.1619, 0.5036], ["O", 0.6807, 0.2137, 0.9091], ["O", 0.4518, 0.7958, 0.9513], ["O", 0.251, 0.8265, 0.7533], ["O", 0.892, 0.8671, 0.4678], ["Al", 0.2972, 0.9482, 0.7882], ["O", 0.3938, 0.3203, 0.7331], ["O", 0.8621, 0.6474, 0.8844], ["O", 0.7388, 0.1165, 0.8319], ["O", 0.6871, 0.9525, 0.7674], ["Lu", 0.9689, 0.5038, 0.9181], ["O", 0.5708, 0.0164, 0.4999], ["O", 0.3781, 0.5914, 0.7191], ["O", 0.7199, 0.7006, 0.5822], ["O", 0.1088, 0.247, 0.6644], ["O", 0.2954, 0.9235, 0.8475], ["O", 0.3241, 0.0494, 0.9388], ["O", 0.7212, 0.7482, 0.5015], ["Lu", 0.7938, 0.1781, 0.7021], ["O", 0.927, 0.8097, 0.6063], ["Lu", 0.1771, 0.534, 0.5265], ["O", 0.6366, 0.6464, 0.9806], ["O", 0.4573, 0.996, 0.7791], ["O", 0.6085, 0.4658, 0.7184], ["O", 0.2935, 0.4522, 0.7979], ["O", 0.9292, 0.2487, 0.9537], ["O", 0.158, 0.7033, 0.6939], ["O", 0.7803, 0.4531, 0.9564], ["Lu", 0.9034, 0.6727, 0.5488], ["Al", 0.5444, 0.8621, 0.765], ["O", 0.6228, 0.4787, 0.8298], ["Al", 0.0488, 0.3775, 0.6884], ["O", 0.3532, 0.6695, 0.8716], ["Lu", 0.2009, 0.7006, 0.9068], ["Al", 0.0824, 0.751, 0.7436], ["O", 0.4814, 0.7986, 0.7152], ["Al", 0.019, 0.1329, 0.6377], ["O", 0.5262, 0.7569, 0.8082], ["O", 0.0838, 0.5677, 0.8688], ["Al", 0.5518, 0.3134, 0.7211], ["Al", 0.0699, 0.036, 0.7338], ["O", 0.8664, 0.4644, 0.7895], ["O", 0.5925, 0.1432, 0.9903], ["Al", 0.9761, 0.7015, 0.8407], ["O", 0.7212, 0.8755, 0.6647], ["Lu", 0.9364, 0.3024, 0.5413], ["O", 0.874, 0.0602, 0.6466], ["Al", 0.5433, 0.6215, 0.7124], ["O", 0.2402, 0.9346, 0.5644], ["Lu", 0.4933, 0.4004, 0.5679], ["O", 0.8914, 0.2731, 0.609], ["Al", 0.8185, 0.4169, 0.6131], ["O", 0.8222, 0.5516, 0.6483], ["O", 0.8905, 0.3488, 0.7004], ["O", 0.875, 0.4792, 0.5621], ["Lu", 0.8704, 0.98, 0.8084], ["O", 0.1181, 0.1275, 0.5898], ["O", 0.8812, 0.3561, 0.8802], ["O", 0.3952, 0.3818, 0.8862], ["O", 0.9253, 0.1079, 0.7495], ["O", 0.0041, 0.5733, 0.4917], ["O", 0.1647, 0.9027, 0.9385], ["Al", 0.5904, 0.1019, 0.798], ["O", 0.1439, 0.4314, 0.7316], ["Al", 0.3015, 0.3903, 0.9326], ["O", 0.4882, 0.2097, 0.8243], ["Lu", 0.8096, 0.8218, 0.7261], ["Al", 0.7114, 0.0538, 0.8916], ["O", 0.0319, 0.0369, 0.5046], ["O", 0.6041, 0.2267, 0.6739], ["O", 0.5607, 0.6514, 0.6547], ["Lu", 0.6989, 0.6604, 0.8236], ["Lu", 0.4692, 0.8312, 0.876], ["O", 0.1408, 0.3715, 0.9271], ["Al", 0.0007, 0.9148, 0.9098], ["O", 0.1039, 0.0187, 0.6758], ["O", 0.2672, 0.1699, 0.8693], ["O", 0.5405, 0.4951, 0.5074], ["O", 0.063, 0.047, 0.8835], ["Al", 0.8189, 0.923, 0.62], ["O", 0.0003, 0.8931, 0.7505], ["Al", 0.2278, 0.0182, 0.8883], ["Lu", 0.7566, 0.7796, 0.9276], ["Lu", 0.3075, 0.7506, 0.5723], ["O", 0.716, 0.9571, 0.5705], ["O", 0.9412, 0.8211, 0.9585], ["O", 0.2014, 0.0716, 0.7692], ["Lu", 0.258, 0.9979, 0.6323], ["O", 0.8805, 0.3669, 0.4701], ["O", 0.0589, 0.8062, 0.8723], ["Al", 0.6447, 0.8107, 0.5491], ["O", 0.5596, 0.0103, 0.8773], ["Al", 0.3053, 0.456, 0.7386], ["O", 0.0997, 0.6571, 0.574], ["O", 0.3613, 0.369, 0.4769], ["Al", 0.3139, 0.7472, 0.7046], ["O", 0.0999, 0.2872, 0.8186], ["O", 0.0665, 0.6658, 0.7923], ["O", 0.9331, 0.6773, 0.7137], ["Al", 0.6789, 0.597, 0.6228], ["O", 0.762, 0.1952, 0.5081], ["O", 0.0805, 0.4747, 0.6433], ["Lu", 0.0239, 0.6607, 0.6454], ["O", 0.2914, 0.5399, 0.9549], ["O", 0.8522, 0.7817, 0.8083], ["O", 0.7162, 0.9767, 0.9501], ["Al", 0.5087, 0.1816, 0.6283], ["Al", 0.7951, 0.3073, 0.9286], ["O", 0.5815, 0.1959, 0.575], ["O", 0.8434, 0.9436, 0.8845], ["O", 0.6281, 0.726, 0.8842], ["Al", 0.6584, 0.0947, 0.54], ["Lu", 0.5297, 0.8527, 0.6439], ["O", 0.3246, 0.8118, 0.6457], ["Lu", 0.7459, 0.3334, 0.8215], ["O", 0.6535, 0.4436, 0.6051], ["O", 0.2629, 0.7027, 0.5027], ["O", 0.112, 0.1152, 0.9792], ["Lu", 0.4609, 0.1855, 0.8954], ["O", 0.4052, 0.2936, 0.9644], ["O", 0.681, 0.679, 0.743], ["O", 0.3923, 0.8757, 0.4683], ["O", 0.0913, 0.6328, 0.9764], ["O", 0.6548, 0.2282, 0.759], ["Lu", 0.2039, 0.3484, 0.6083], ["Lu", 0.068, 0.2396, 0.8834], ["Lu", 0.0748, 0.4699, 0.7996], ["Lu", 0.432, 0.5184, 0.8413], ["O", 0.4968, 0.8064, 0.5717], ["O", 0.1167, 0.3573, 0.5449], ["Lu", 0.8071, 0.5199, 0.7237], ["Al", 0.1644, 0.0592, 0.5377], ["O", 0.4484, 0.036, 0.6403], ["Lu", 0.2906, 0.2387, 0.8012], ["O", 0.3868, 0.2835, 0.616]]}, "structure_after_r2scan": {"lattice_angstrom": [[10.88, 0.0, 0.0], [0.0, 10.88, 0.0], [0.0, 0.0, 29.908]], "sites_fractional": [["Si", 0.9936, 0.9749, 0.458], ["Si", 0.2749, 0.2522, 0.4596], ["Si", 0.9755, 0.488, 0.449], ["Si", 0.3009, 0.7722, 0.4551], ["Si", 0.5005, 0.9873, 0.4544], ["Si", 0.7838, 0.2578, 0.4572], ["Si", 0.4825, 0.4626, 0.4601], ["Si", 0.773, 0.7828, 0.4521], ["Si", 0.1295, 0.3687, 0.4132], ["Si", 0.3844, 0.1264, 0.4103], ["Si", 0.1378, 0.8698, 0.4133], ["Si", 0.391, 0.618, 0.4115], ["Si", 0.6265, 0.3617, 0.4139], ["Si", 0.8863, 0.1181, 0.4109], ["Si", 0.6322, 0.8819, 0.4063], ["Si", 0.8649, 0.6267, 0.407], ["Si", 0.0038, 0.2499, 0.3647], ["Si", 0.2519, 0.0015, 0.3654], ["Si", 0.0042, 0.7509, 0.3652], ["Si", 0.2523, 0.5002, 0.3661], ["Si", 0.5037, 0.2487, 0.3635], ["Si", 0.7553, 0.0062, 0.3626], ["Si", 0.5056, 0.7489, 0.3638], ["Si", 0.7421, 0.4956, 0.3645], ["Si", 0.125, 0.125, 0.3183], ["Si", 0.375, 0.375, 0.3183], ["Si", 0.125, 0.625, 0.3183], ["Si", 0.375, 0.875, 0.3183], ["Si", 0.625, 0.125, 0.3183], ["Si", 0.875, 0.375, 0.3183], ["Si", 0.625, 0.625, 0.3183], ["Si", 0.875, 0.875, 0.3183], ["Si", 0.0, 0.0, 0.2728], ["Si", 0.25, 0.25, 0.2728], ["Si", 0.0, 0.5, 0.2728], ["Si", 0.25, 0.75, 0.2728], ["Si", 0.5, 0.0, 0.2728], ["Si", 0.75, 0.25, 0.2728], ["Si", 0.5, 0.5, 0.2728], ["Si", 0.75, 0.75, 0.2728], ["Si", 0.125, 0.375, 0.2274], ["Si", 0.375, 0.125, 0.2274], ["Si", 0.125, 0.875, 0.2274], ["Si", 0.375, 0.625, 0.2274], ["Si", 0.625, 0.375, 0.2274], ["Si", 0.875, 0.125, 0.2274], ["Si", 0.625, 0.875, 0.2274], ["Si", 0.875, 0.625, 0.2274], ["Si", 0.0, 0.25, 0.1819], ["Si", 0.25, 0.0, 0.1819], ["Si", 0.0, 0.75, 0.1819], ["Si", 0.25, 0.5, 0.1819], ["Si", 0.5, 0.25, 0.1819], ["Si", 0.75, 0.0, 0.1819], ["Si", 0.5, 0.75, 0.1819], ["Si", 0.75, 0.5, 0.1819], ["Si", 0.125, 0.125, 0.1364], ["Si", 0.375, 0.375, 0.1364], ["Si", 0.125, 0.625, 0.1364], ["Si", 0.375, 0.875, 0.1364], ["Si", 0.625, 0.125, 0.1364], ["Si", 0.875, 0.375, 0.1364], ["Si", 0.625, 0.625, 0.1364], ["Si", 0.875, 0.875, 0.1364], ["Si", 0.9982, 0.9985, 0.0893], ["Si", 0.2455, 0.2527, 0.0896], ["Si", 0.9974, 0.4998, 0.0888], ["Si", 0.2481, 0.7583, 0.0915], ["Si", 0.4906, 0.003, 0.091], ["Si", 0.7479, 0.2548, 0.0895], ["Si", 0.4932, 0.5048, 0.0917], ["Si", 0.7454, 0.7557, 0.0901], ["Si", 0.1192, 0.3744, 0.04], ["Si", 0.3539, 0.1133, 0.0446], ["Si", 0.1354, 0.884, 0.0423], ["Si", 0.3713, 0.6349, 0.0464], ["Si", 0.6126, 0.3814, 0.0453], ["Si", 0.8645, 0.1185, 0.0438], ["Si", 0.6101, 0.8748, 0.045], ["Si", 0.8682, 0.6282, 0.0441], ["Si", 0.0139, 0.2138, 0.9988], ["Si", 0.2325, 0.0125, 0.9802], ["Si", 0.012, 0.7475, 0.003], ["Si", 0.2204, 0.5418, 0.0021], ["Si", 0.4879, 0.2381, 0.007], ["Si", 0.6962, 0.0294, 0.0006], ["Si", 0.508, 0.7348, 0.9954], ["Si", 0.7194, 0.5236, 0.9999], ["O", 0.3377, 0.5139, 0.5756], ["O", 0.2517, 0.1633, 0.502], ["O", 0.6889, 0.2107, 0.9105], ["O", 0.444, 0.7879, 0.9512], ["O", 0.2639, 0.8263, 0.7547], ["O", 0.8929, 0.8649, 0.4702], ["Al", 0.3093, 0.9485, 0.7895], ["O", 0.4083, 0.3208, 0.7341], ["O", 0.8724, 0.646, 0.8852], ["O", 0.7534, 0.1149, 0.8336], ["O", 0.698, 0.9534, 0.7694], ["Lu", 0.9793, 0.501, 0.919], ["O", 0.5736, 0.032, 0.4986], ["O", 0.3928, 0.5912, 0.7186], ["O", 0.7407, 0.7031, 0.5809], ["O", 0.1243, 0.251, 0.664], ["O", 0.3061, 0.9236, 0.8488], ["O", 0.334, 0.0514, 0.9401], ["O", 0.706, 0.7535, 0.4989], ["Lu", 0.8074, 0.1803, 0.7027], ["O", 0.9437, 0.8156, 0.6068], ["Lu", 0.1977, 0.5327, 0.5242], ["O", 0.6349, 0.6442, 0.9806], ["O", 0.4694, 0.9918, 0.7807], ["O", 0.6244, 0.4675, 0.7202], ["O", 0.3056, 0.4542, 0.7975], ["O", 0.9354, 0.2527, 0.9541], ["O", 0.1713, 0.703, 0.6954], ["O", 0.782, 0.4547, 0.9558], ["Lu", 0.9271, 0.6752, 0.5489], ["Al", 0.5577, 0.8586, 0.7666], ["O", 0.6365, 0.4793, 0.8311], ["Al", 0.0624, 0.38, 0.6884], ["O", 0.3614, 0.6685, 0.872], ["Lu", 0.2138, 0.703, 0.9092], ["Al", 0.0962, 0.7539, 0.7451], ["O", 0.494, 0.7983, 0.7161], ["Al", 0.0302, 0.1403, 0.6366], ["O", 0.5382, 0.7521, 0.8096], ["O", 0.0933, 0.5682, 0.8698], ["Al", 0.5665, 0.3146, 0.7223], ["Al", 0.0829, 0.0397, 0.7347], ["O", 0.8803, 0.4653, 0.7895], ["O", 0.5955, 0.1395, 0.9906], ["Al", 0.9896, 0.6991, 0.8424], ["O", 0.7351, 0.8812, 0.6647], ["Lu", 0.9518, 0.3082, 0.5406], ["O", 0.8867, 0.0645, 0.6467], ["Al", 0.5584, 0.6227, 0.7128], ["O", 0.253, 0.9359, 0.5646], ["Lu", 0.5123, 0.4041, 0.5709], ["O", 0.9143, 0.275, 0.6089], ["Al", 0.8425, 0.4201, 0.6155], ["O", 0.8427, 0.559, 0.649], ["O", 0.9021, 0.3539, 0.6985], ["O", 0.8955, 0.4834, 0.5638], ["Lu", 0.8917, 0.98, 0.8124], ["O", 0.131, 0.1285, 0.5896], ["O", 0.889, 0.3545, 0.8802], ["O", 0.4013, 0.3807, 0.884], ["O", 0.9381, 0.1108, 0.75], ["O", 0.0197, 0.5726, 0.4911], ["O", 0.1727, 0.9085, 0.9386], ["Al", 0.6054, 0.0975, 0.7992], ["O", 0.157, 0.4329, 0.7316], ["Al", 0.31, 0.3892, 0.9312], ["O", 0.5017, 0.2069, 0.8247], ["Lu", 0.8228, 0.8301, 0.727], ["Al", 0.7211, 0.0514, 0.8928], ["O", 0.0398, 0.032, 0.5054], ["O", 0.6176, 0.2289, 0.6747], ["O", 0.5822, 0.6538, 0.6554], ["Lu", 0.7137, 0.6608, 0.8261], ["Lu", 0.4788, 0.8296, 0.877], ["O", 0.1491, 0.3707, 0.9269], ["Al", 0.0118, 0.9142, 0.911], ["O", 0.1158, 0.0241, 0.6768], ["O", 0.2759, 0.1689, 0.8705], ["O", 0.5462, 0.4862, 0.5075], ["O", 0.0694, 0.0445, 0.8808], ["Al", 0.8323, 0.9273, 0.6196], ["O", 0.0159, 0.8969, 0.7526], ["Al", 0.2366, 0.0173, 0.8896], ["Lu", 0.7687, 0.7762, 0.9302], ["Lu", 0.3178, 0.7502, 0.5741], ["O", 0.7266, 0.9599, 0.5698], ["O", 0.9534, 0.8197, 0.9593], ["O", 0.2152, 0.0735, 0.7703], ["Lu", 0.269, 0.0016, 0.6327], ["O", 0.8867, 0.3712, 0.47], ["O", 0.0698, 0.8047, 0.8741], ["Al", 0.6555, 0.8109, 0.5503], ["O", 0.57, 0.0087, 0.8773], ["Al", 0.3189, 0.4563, 0.7383], ["O", 0.1168, 0.6585, 0.5738], ["O", 0.356, 0.3779, 0.4752], ["Al", 0.3267, 0.7481, 0.7058], ["O", 0.1136, 0.2896, 0.8194], ["O", 0.0786, 0.6671, 0.7932], ["O", 0.9465, 0.6849, 0.7148], ["Al", 0.7003, 0.6023, 0.6227], ["O", 0.772, 0.1989, 0.5086], ["O", 0.0921, 0.4788, 0.6436], ["Lu", 0.0374, 0.6654, 0.6463], ["O", 0.2993, 0.5369, 0.9553], ["O", 0.8663, 0.7831, 0.8103], ["O", 0.7211, 0.9727, 0.9511], ["Al", 0.5214, 0.1842, 0.6295], ["Al", 0.801, 0.3088, 0.9285], ["O", 0.5937, 0.1998, 0.5762], ["O", 0.8539, 0.9421, 0.887], ["O", 0.6399, 0.7289, 0.8861], ["Al", 0.6669, 0.0983, 0.5399], ["Lu", 0.5418, 0.856, 0.6454], ["O", 0.3363, 0.8146, 0.6473], ["Lu", 0.7577, 0.3343, 0.8209], ["O", 0.6766, 0.4472, 0.6062], ["O", 0.2766, 0.7076, 0.5032], ["O", 0.1176, 0.1182, 0.9785], ["Lu", 0.4708, 0.1831, 0.8961], ["O", 0.4163, 0.2946, 0.9631], ["O", 0.6949, 0.6841, 0.744], ["O", 0.3964, 0.8839, 0.4677], ["O", 0.1023, 0.633, 0.9785], ["O", 0.6694, 0.2279, 0.7599], ["Lu", 0.2184, 0.3549, 0.6084], ["Lu", 0.0771, 0.2381, 0.8834], ["Lu", 0.0897, 0.4716, 0.8001], ["Lu", 0.4442, 0.5218, 0.8406], ["O", 0.5101, 0.8047, 0.5746], ["O", 0.1329, 0.3598, 0.5446], ["Lu", 0.8219, 0.5268, 0.7248], ["Al", 0.1738, 0.0584, 0.5376], ["O", 0.4603, 0.039, 0.6409], ["Lu", 0.3055, 0.2409, 0.8027], ["O", 0.4015, 0.2895, 0.6178]]}, "definitions": "The barrier for holes is the channel's valence edge less the insulator's, and that for electrons is the insulator's conduction edge less the channel's. By our own rule, the glass's valence edge passes over one filled level for every 20 anions, which in oxides usually puts it 0.2 to 0.7 eV under the highest, and with nitrogen can put it further. Its conduction edge passes over up to as many empty levels that are spread over fewer than ten atoms.", "run_times": ["r²SCAN and HSE06 on the channel's crystal in our DFT code (8 atoms): 26 s on 16 vCPUs (Intel Xeon).", "melt, quench and vibrations of the glass with PET-MAD, 6 runs (110 atoms): 2,992 to 3,443 s each on 4 vCPUs (AMD EPYC).", "r²SCAN relaxation of the glass in our DFT code, 6 runs (110 atoms): 153 to 963 s each on 16 vCPUs (AMD EPYC, Intel Xeon).", "levels of the glass in our DFT code, once with HSE06 and twice with dielectric-dependent PBE0, 6 runs (110 atoms): 305 to 1,086 s each on 16 vCPUs (AMD EPYC, Intel Xeon).", "melt and quench of the insulator on the channel with PET-MAD, 10 runs (224 atoms): 840 to 2,180 s each on 16 vCPUs (AMD EPYC, Intel Xeon).", "r²SCAN relaxation of the stack in our DFT code, 10 runs (224 atoms): 108 to 184 s each on 16 vCPUs (AMD EPYC, Intel Xeon)."]}